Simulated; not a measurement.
{"formula": "Y3SnN2", "space_group": "P6_3/mmc", "property": "orbital make-up of the electronic states", "method": {"name": "r²SCAN, with Löwdin's projections of the states", "program": "our DFT code", "known_error": "In our tests on 61 crystals, our DFT code and VASP agreed within 0.05 eV on a centre and 1 point on a share nine times in ten, but another choice of orbitals often changes a share by 10 to 60% of itself, and typically moves a centre by 0.1 eV, or by 0.3 for an early metal's d and 0.7 for a metal's p."}, "notes": ["Our DFT code projects the states on free atoms' orbitals, made orthogonal by Löwdin's method, and our own script averages over energy, so counts and shares are approximate.", "A shell's centre is the mean energy of the middle 80% of its filled states, over all its element's atoms, and its marks are the means around their 10% and 90% points. Its count includes its share of the bonds, so a formally empty shell has one too.", "What a shell has below the lowest energy that is counted, as in the 2s bands of N, O and F, is left out, so its count can be short.", "Energies are from the Fermi level, and states are counted down to −12 eV, or −17 for Sn 5s. A shell may have gaps between its marks, so its centre is a mean and needn't be a level. Weight in a distant band can pull a mark far out, and the centre too.", "Densities of states are of both spins, and are converged to about 5%, except beside narrow peaks and in dips. Those at the Fermi level are averaged over about 0.1 eV, so beside a steep edge they take in its tail.", "The rest of the states lies in shells that aren't named, such as most elements' outer s, or in no orbital, as between the atoms. Most metals' empty p shells aren't projected on, so their neighbours' counts and shares take in part of that weight.", "The d shell of Y is wide enough to take in part of the neighbours' states, so its weight in the filled states and at the Fermi level can be too high.", "These states are calculated without spin–orbit coupling, which would split Sn 5p."], "values": {"filled_shells": {"Y 4d": {"electrons_per_atom": 1.7, "centre_eV": -3.01, "lower_mark_eV": -5.2, "upper_mark_eV": -0.5}, "Sn 5s": {"electrons_per_atom": 1.5, "centre_eV": -7.32, "lower_mark_eV": -9.2, "upper_mark_eV": -4.0}, "Sn 5p": {"electrons_per_atom": 2.8, "centre_eV": -2.35, "lower_mark_eV": -5.5, "upper_mark_eV": -1.0}, "N 2p": {"electrons_per_atom": 4.1, "centre_eV": -3.68, "lower_mark_eV": -4.7, "upper_mark_eV": -3.0}}, "states_at_the_fermi_level_per_eV_per_atom": 0.2, "mean_states_per_eV_per_atom_in_ranges_from_the_fermi_level": {"−1.5 to 0 eV": 0.19, "−0.3 to 0 eV": 0.18, "0 to 0.3 eV": 0.22, "0 to 1.5 eV": 0.37}, "shares_at_the_fermi_level_percent": {"Y 4d": 77, "Sn 5p": 16, "N 2p": 3, "Sn 5s": 1, "the rest": 3}, "states_at_the_fermi_level_per_eV_per_atom_of_its_element": {"Y 4d": 0.3, "Sn 5s": 0.017, "Sn 5p": 0.19, "N 2p": 0.017}}, "structure": {"cell": {"a": 3.516, "c": 20.919}, "sites": [["Y", "2a", 0, 0, 0], ["Y", "4f", "1/3", "2/3", 0.1291], ["Sn", "2b", 0, 0, 0.25], ["N", "4f", "1/3", "2/3", 0.5695]], "relaxed_in": "r²SCAN", "starting_structure": "a calculated one from the Open Quantum Materials Database"}, "ground_state": {"method": "r²SCAN", "program": "our DFT code", "energy_above_hull_meV_per_atom": 51, "magnetic_order": "none"}, "notes_on_the_results": {"notes": ["Within 1.5 eV of the Fermi level the density of states, per eV and atom and averaged over about 0.1 eV, is highest (0.61) at +1.15 eV. Within 1.5 eV of the Fermi level it is lowest (0.097) at −1.10 eV."]}, "run_times": {"this_property": ["Our DFT code, r²SCAN single point with density of states (12 atoms, 432 k-points, 1,936-point k-mesh for the density of states): 20 s on 16 vCPUs (AMD EPYC)."]}}